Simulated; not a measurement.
{"reaction": "[MoOCl₂(OH)₂(H₂O)]⁻ + H⁺ + e⁻ ⇌ [MoCl₂(OH)₃(H₂O)]⁻", "what": "Reduction of Mo(V) with 2 × chloride, at a net charge of −1, to Mo(IV), with a proton for each electron", "ligand": {"name": "chloride", "as_a_neutral_molecule": "HCl", "SMILES_without_its_movable_protons,_and_with_its_donors_numbered": "[Cl-:1]"}, "about": "An equilibrium in water at 25 °C and infinite dilution, of the sort that decides what wet etches, cleans and polishes dissolve and keep in solution. A complex here has one central atom, and is given in its lowest form found, with whatever number of bound waters that has. Ions and ligands are crossed to fill series, so many of these species would really precipitate, polymerise or react further, or form too slowly to be seen, and none of that is considered.", "series": ["Reduction of M(V) with 2 × chloride, at a net charge of −1, to M(IV), with a proton for each electron", "Reduction of Mo(V) with 2 × L, at a net charge of −1, to Mo(IV), with a proton for each electron", "Reduction of Mo(V) with n × chloride, at a net charge of −1, to Mo(IV), with a proton for each electron", "Reduction of Mo(V) with 2 × chloride, at a net charge of q, to Mo(IV), with a proton for each electron"], "method": {"solvent": "There are two models of the water, both inside a continuum. The fuller one gives each solute 12 explicit outer waters, beyond any that are bound to its centre. The other has no outer waters. The continuum has no hydrogen bonds, and hydrates small or highly charged ions too weakly, so without outer waters a reaction that neutralises charge is often too favourable by many powers of ten.", "structures": "The learned potential OrbMol-v2, with a cheap continuum and corrections from DFT, searched the number of bound waters, the donors, the protons' places, the shape and the conformation. The lowest forms were then relaxed in B3LYP-D4 by PySCF, in C-PCM water with SMD's radii, with def2-SVP on H to F, def2-TZVP on heavier atoms (less the main groups' f functions), and diffuse functions on N, chalcogens and halogens. They were ranked by their free energy in ωB97M-V, the main method, less 8 kJ/mol for each bound water, which is our estimate of its gain from outer waters. The lowest was given outer waters, as were any close second and any likely form with one or two more bound waters, which may last only among outer ones. The lowest of those was then taken, by that method and the potential's vibrations, or by DFT's own where those were in doubt. It's used in every method. The model with no outer waters uses the form from which that cluster was begun, which needn't be its own lowest. Except under its clusters, a species is described below as it is with no outer waters.", "outer_waters": "The learned potential searched about 250 arrangements of the outer waters on that form, and B3LYP-D4 relaxed the whole of the likeliest cluster in which the solute keeps its protons and ligands. Its vibrations are from one-sided differences of DFT's forces, less the potential's estimate of their anharmonic error. A solute X has the chemical potential of X(H₂O)₁₂, less that of (H₂O)₁₂ at a twelfth of the liquid's concentration. One minimum so stands for the liquid's many arrangements. Bound waters may come off as it relaxes, which leaves more than 12 outer ones, and those further ones are subtracted at water's own chemical potential. The solute's conformation isn't searched again among the waters, so it may keep an inner hydrogen bond that they would really open. A free ligand, or an ion with only water's ligands, usually has the mean of two or three independent searches. Any CCSD(T) value with outer waters is ωB97M-V's, plus what CCSD(T) changes in the reaction without them, in which each proton is for this counted as H₃O⁺ less H₂O. There is none if a species has another form among the waters.", "free_energies": "All methods share the terms for nuclear motion: a rigid rotor with B3LYP-D4's unscaled harmonic vibrations, from differences of its forces, with Grimme's free-rotor entropy for modes under about 100 cm⁻¹. Small imaginary wavenumbers, which waters' nearly free turns often give, count as real. The terms include the spin's multiplicity and the symmetry number, which for a complex and its clusters is that of its donors on the nearest ideal polyhedron, halved if it's chiral and its ligand isn't. A linear complex has the whole molecule's, if that is larger. Other forms, conformers and orbital degeneracy aren't counted. Solutes are at 1 mol/L, and water is the pure liquid.", "stand_ins": "So it searched again, with a closed-shell element standing in for the centre, for the forms and outer waters of [MoOCl₂(OH)₂(H₂O)]⁻, and for the forms and outer waters of [MoCl₂(OH)₃(H₂O)]⁻. DFT relaxed both results with the real element, and the second was taken if it was clearly lower or a new form.", "energies": "Final energies are single points by PySCF, in the def2-TZVPD basis with density fitting, in SMD's continuum of water at 25 °C, with SMD18's radii for Br and I and at least 2 Å for each metal. Elements past Kr have def2's scalar-relativistic core potentials, and there is no other relativity, no spin–orbit coupling and no counterpoise correction. The second continuum is C-PCM, with 1.2 times the van der Waals radii (1.32 Å for H, and at least 2.4 Å for metals) and no surface tensions. The values in a vacuum are on the same structures. There most ions with two or more negative charges don't bind their last electrons, which only the basis holds in. Open shells are unrestricted. Several fillings of the centre's open shell were tried where its levels lie close.", "water": "With outer waters, a water molecule's chemical potential is the step from (H₂O)₁₂ to (H₂O)₁₃, by the means of about 16 searches of each. Without them, it's that of one molecule in the continuum, at 55.34 mol/L.", "electrons": "The electron is at the standard hydrogen electrode, with H₂ gas at 1 bar calculated in the same method.", "properties": "Charges, spins and Wiberg's bond orders are of ωB97M-V's orbitals in SMD, in intrinsic atomic orbitals that are built on the free atoms' Hartree–Fock orbitals. The frontier levels are that calculation's too, where the lowest empty one is often a diffuse state, and the dipole is about the centre of mass.", "tests": "Of 464 species that were searched again with twice the starts, 13 came out over 14 kJ/mol lower with outer waters, which is 2.5 powers of ten in a constant, and 13 as much higher. The largest fall was 25 kJ/mol. Of 925 searches of outer waters on ions that had several, 1 ended over 25 kJ/mol above their middle one, or the lower of two. Such a stray is left out, but wouldn't be noticed in a complex with a ligand, which nearly always has only one. In 189 reactions with no outer waters, ωB97M-V/def2-QZVPPD was 2.9 kJ/mol from the main method on average (4.2% of their free energies' mean size). In 189 reactions with no outer waters, ωB97M-V by Psi4 was 0.9 kJ/mol from the main method on average (1.3% of their free energies' mean size).", "runs": "The runs below include those on rival forms, whose warnings needn't apply to the forms that are used."}, "results": [{"model": "with 12 outer waters", "equation": "[MoOCl₂(OH)₂(H₂O)]⁻ + H⁺ + e⁻ ⇌ [MoCl₂(OH)₃(H₂O)]⁻", "known_error": "Against 76 potentials that were measured, or follow from measured constants, ωB97M-V's values with 12 outer waters were 0.20 V off on average (34% of their mean size), with a mean error of +0.12. The other methods' average misses were: PBE0-D3(BJ) 0.19, r²SCAN-D4 0.31, CCSD(T) 0.08 (on 12). Between like-charged cases that differ only in the ion or the ligand, the 104 changes were off by 35% of their measured mean size, and 96% of the 83 of 0.2 V or more had the right sign. Within one oxidation state, the 46 changes were off by 14% of their measured mean size, and 100% of the 35 of 0.2 V or more had the right sign. The check of ωB97M-V, whose marks were 0.3 V, 50% and 85%, was passed. For the 6 with this case's charges, the mean error was +0.17, with a standard deviation of 0.39. For the 6 with this ligand, the mean error was +0.02, with a standard deviation of 0.19. Too few have this ion to give an error for those.", "scatter": "Independent searches of one solute's outer waters scatter by about 6 kJ/mol, which here is a standard deviation of about 0.08 in the value.", "standard potential against the hydrogen electrode, in V": {"ωB97M-V": 0.08, "PBE0-D3(BJ)": 0.02, "r²SCAN-D4": -0.22}, "agreement": "The 3 methods differ in sign, and span 0.30. They share the structures and the model of the water, whose errors aren't in that spread."}, {"model": "with no outer waters", "equation": "[MoOCl₂(OH)₂(H₂O)]⁻ + H⁺ + e⁻ ⇌ [MoCl₂(OH)₃(H₂O)]⁻", "known_error": "Against 76 potentials that were measured, or follow from measured constants, ωB97M-V's values with no outer waters were 0.47 V off on average (83% of their mean size), with a mean error of +0.43. The other methods' average misses were: PBE0-D3(BJ) 0.36, r²SCAN-D4 0.27, LC-ωPBE-D3(BJ) 0.44, CCSD(T) 0.29 (on 12). Between like-charged cases that differ only in the ion or the ligand, the 104 changes were off by 29% of their measured mean size, and 99% of the 83 of 0.2 V or more had the right sign. Within one oxidation state, the 46 changes were off by 18% of their measured mean size, and 100% of the 35 of 0.2 V or more had the right sign. The check of ωB97M-V, whose marks were 0.3 V, 50% and 85%, was missed. For the 6 with this case's charges, the mean error was +0.29, with a standard deviation of 0.45. For the 6 with this ligand, the mean error was +0.51, with a standard deviation of 0.38. Too few have this ion to give an error for those.", "standard potential against the hydrogen electrode, in V": {"ωB97M-V": -0.04, "PBE0-D3(BJ)": -0.14, "r²SCAN-D4": -0.39, "LC-ωPBE-D3(BJ)": 0.01}, "agreement": "The 4 methods differ in sign, and span 0.40. They share the structures and the model of the water, whose errors aren't in that spread.", "in_another_continuum": {"ωB97M-V in C-PCM": -0.04}}], "change_per_unit_of_pH_V": -0.059, "free_energy's_parts_kJ_per_mol, with H₂ as the reductant": {"ωB97M-V energy in a vacuum": -2.4, "ωB97M-V SMD solvation": -22.2, "B3LYP-D4 nuclear motion, with spin and symmetry": 28.6, "total with no outer waters": 4.1, "ωB97M-V change to the model with outer waters": -11.5, "total with 12 outer waters": -7.4}, "species": [{"species": "[MoOCl₂(OH)₂(H₂O)]⁻", "spin": "doublet", "spins_tried": ["doublet"], "ωB97M-V_⟨S²⟩": 0.757, "coordination_number": 6, "shape": "distorted octahedral", "opposite_each_other": ["Cl and OH", "Cl and OH", "H₂O and O"], "bonds_to_the_centre": [{"donor": "Cl", "B3LYP-D4_lengths_Å": [2.451, 2.454], "ωB97M-V_bond_orders": [0.54, 0.53]}, {"donor": "O", "B3LYP-D4_lengths_Å": [1.685], "ωB97M-V_bond_orders": [1.88]}, {"donor": "OH", "B3LYP-D4_lengths_Å": [1.951, 1.959], "ωB97M-V_bond_orders": [0.72, 0.7]}, {"donor": "H₂O", "B3LYP-D4_lengths_Å": [2.5], "ωB97M-V_bond_orders": [0.14]}], "ωB97M-V_charges_e": {"Mo": 1.61, "Cl, on average": -0.59, "H₂O": 0.08, "OH, on average": -0.47, "O": -0.56}, "ωB97M-V_spin_on_the_centre": 0.98, "most_positive_proton": {"on": "O", "ωB97M-V_charge_e": 0.419, "B3LYP-D4_bond_length_Å": 0.971}, "ωB97M-V_levels_eV": {"highest filled": -8.741, "lowest empty": -0.11}, "ωB97M-V_dipole_D": 5.51, "ωB97M-V_SMD_solvation_energy_kJ_per_mol": -251.0, "B3LYP-D4_zero_point_energy_kJ_per_mol": 147.3, "symmetry_number": 1, "searched": {"relaxations by the learned potential": 264, "constitutions ranked by DFT": 19, "forms that DFT began to relax": 14}, "other_forms": [{"form": "[MoOCl₂(OH)₂]⁻", "spin": "doublet", "shape": "trigonal bipyramidal", "donors": {"Cl": 2, "OH": 2, "O": 1}, "free_energy_above_it_with_no_outer_waters_kJ_per_mol": {"ωB97M-V": -5.2, "PBE0-D3(BJ)": -10.6, "r²SCAN-D4": -4.2, "LC-ωPBE-D3(BJ)": -7.7}}], "B3LYP-D4_harmonic_wavenumbers_cm⁻¹": "102 111 131 148 155 167 192 211 242 254 264 280 302 347 386 483 522 548 592 775 795 972 1587 3743 3745 3760 3818", "B3LYP-D4_atoms_Å": "Mo 0.000 0.000 0.000; Cl -0.123 -2.046 1.343; Cl 1.606 -1.033 -1.541; O -1.461 -1.450 -1.419; O -1.762 0.463 0.697; O -0.433 1.250 -1.444; O 1.097 0.835 0.970; H -2.167 1.213 0.229; H -1.872 -2.149 -0.884; H 0.175 1.201 -2.200; H -0.928 -1.927 -2.076", "forms_compared_with_outer_waters": {"about": "Each is from its own search, and as DFT left it. Their free energies are by ωB97M-V and the learned potential's vibrations, and are unsure by about 10 kJ/mol. ", "forms": [{"form": "[MoOCl₂(OH)₂(H₂O)]⁻", "spin": "doublet", "shape": "octahedral", "donors": {"Cl": 2, "H₂O": 1, "OH": 2, "O": 1}, "free_energy_kJ_per_mol": 0}, {"form": "[MoOCl₂(OH)₂]⁻", "spin": "doublet", "shape": "trigonal bipyramidal", "donors": {"Cl": 2, "OH": 2, "O": 1}, "free_energy_kJ_per_mol": 2}]}, "its_clusters_with_outer_waters": [{"hydrogen_bonds_given_to_the_outer_waters": 3, "hydrogen_bonds_taken_from_them": 5, "ωB97M-V_charge_on_them_e": -0.12, "B3LYP-D4_bonds_to_the_centre_Å": {"Cl": [2.469, 2.479], "O": [1.684], "OH": [1.939, 1.947], "H₂O": [2.467]}, "ωB97M-V_chemical_potential_less_that_with_no_outer_waters_kJ_per_mol": 14.8}], "the_first_cluster's_B3LYP-D4_atoms_Å": "Mo 0.000 0.000 0.000; Cl 0.395 -1.853 1.599; Cl -0.191 -1.653 -1.824; O -2.305 -0.822 0.310; O -0.561 1.069 1.527; O -0.917 1.293 -1.116; O 1.627 0.371 -0.226; H -1.165 1.832 1.367; H -2.502 -1.211 1.201; H -1.276 1.063 -2.008; H -2.543 -1.515 -0.326; O -3.820 2.955 -2.084; H -4.041 2.343 -1.348; H -3.040 3.443 -1.737; O -1.443 3.938 -0.880; H -1.793 3.934 0.033; H -1.142 2.999 -0.985; O -1.524 0.316 3.900; H -2.066 -0.469 3.671; H -1.096 0.560 3.033; O -2.893 2.652 4.255; H -3.812 2.479 4.509; H -2.464 1.760 4.209; O -2.912 -1.842 2.770; H -3.856 -2.002 2.928; H -2.477 -2.696 2.930; O -4.138 1.256 0.119; H -4.988 0.926 0.446; H -3.522 0.486 0.147; O -2.281 1.106 -3.510; H -2.726 0.234 -3.430; H -2.903 1.755 -3.105; O 0.549 0.057 5.636; H -0.255 0.094 5.055; H 0.477 -0.782 6.115; O -2.562 3.064 1.530; H -3.224 2.473 1.107; H -2.733 3.000 2.499; O -3.192 -1.524 -3.109; H -2.327 -1.719 -2.699; H -3.823 -1.567 -2.374; O 2.505 2.448 2.481; H 2.450 1.540 2.868; H 3.089 2.934 3.080; O 2.335 -0.102 3.533; H 1.752 -0.054 4.330; H 1.821 -0.643 2.902"}, {"species": "[MoCl₂(OH)₃(H₂O)]⁻", "spin": "triplet", "spins_tried": ["triplet", "singlet"], "ωB97M-V_⟨S²⟩": 2.011, "coordination_number": 6, "shape": "distorted octahedral", "opposite_each_other": ["Cl and Cl", "H₂O and OH", "OH and OH"], "bonds_to_the_centre": [{"donor": "Cl", "B3LYP-D4_lengths_Å": [2.454, 2.463], "ωB97M-V_bond_orders": [0.53, 0.5]}, {"donor": "OH", "B3LYP-D4_lengths_Å": [1.922, 1.965, 1.966], "ωB97M-V_bond_orders": [0.85, 0.73, 0.73]}, {"donor": "H₂O", "B3LYP-D4_lengths_Å": [2.332], "ωB97M-V_bond_orders": [0.21]}], "ωB97M-V_charges_e": {"Mo": 1.52, "Cl, on average": -0.62, "OH, on average": -0.47, "H₂O": 0.13}, "ωB97M-V_spin_on_the_centre": 1.88, "most_positive_proton": {"on": "O", "ωB97M-V_charge_e": 0.428, "B3LYP-D4_bond_length_Å": 0.971}, "ωB97M-V_levels_eV": {"highest filled": -8.244, "lowest empty": 0.525}, "ωB97M-V_dipole_D": 6.3, "ωB97M-V_SMD_solvation_energy_kJ_per_mol": -273.2, "B3LYP-D4_zero_point_energy_kJ_per_mol": 174.1, "symmetry_number": 2, "searched": {"relaxations by the learned potential": 528, "constitutions ranked by DFT": 26, "forms that DFT began to relax": 27}, "other_forms": [{"form": "[MoCl₂(OH)₃]⁻", "spin": "triplet", "shape": "trigonal bipyramidal", "donors": {"Cl": 2, "OH": 3}, "free_energy_above_it_with_no_outer_waters_kJ_per_mol": {"ωB97M-V": -8.9, "PBE0-D3(BJ)": -15.9, "r²SCAN-D4": -9.6, "LC-ωPBE-D3(BJ)": -11.9}}, {"form": "[MoOCl₂(OH)(H₂O)]⁻", "spin": "singlet", "shape": "trigonal bipyramidal", "donors": {"Cl": 2, "OH": 1, "O": 1, "H₂O": 1}, "free_energy_above_it_with_no_outer_waters_kJ_per_mol": {"ωB97M-V": 18.3, "PBE0-D3(BJ)": 31.2, "r²SCAN-D4": 49.6, "LC-ωPBE-D3(BJ)": 35.4}}], "B3LYP-D4_harmonic_wavenumbers_cm⁻¹": "106 108 119 124 177 180 192 200 227 233 255 266 277 376 404 434 469 534 566 607 621 742 751 780 1554 3731 3744 3753 3754 3826", "B3LYP-D4_atoms_Å": "Mo 0.000 0.000 0.000; Cl 2.399 -0.173 0.533; Cl -2.387 0.189 -0.535; O -0.268 -1.810 0.588; O 0.293 2.198 -0.721; O -0.259 1.042 1.647; O 0.438 -0.216 -1.904; H 0.539 -2.251 0.905; H 0.066 2.338 -1.655; H -0.225 2.848 -0.218; H 0.556 1.203 2.149; H 1.389 -0.300 -2.085", "forms_compared_with_outer_waters": {"about": "Each is from its own search, and as DFT left it. Their free energies are by ωB97M-V and the learned potential's vibrations, and are unsure by about 10 kJ/mol. ", "forms": [{"form": "[MoCl₂(OH)₃(H₂O)]⁻", "spin": "triplet", "shape": "octahedral", "donors": {"Cl": 2, "OH": 3, "H₂O": 1}, "free_energy_kJ_per_mol": 0}, {"form": "[MoCl₂(OH)₃]⁻", "spin": "triplet", "shape": "trigonal bipyramidal", "donors": {"Cl": 2, "OH": 3}, "free_energy_kJ_per_mol": 15}]}, "its_clusters_with_outer_waters": [{"hydrogen_bonds_given_to_the_outer_waters": 4, "hydrogen_bonds_taken_from_them": 6, "ωB97M-V_charge_on_them_e": -0.14, "B3LYP-D4_bonds_to_the_centre_Å": {"Cl": [2.461, 2.473], "OH": [1.899, 1.951, 2.006], "H₂O": [2.315]}, "ωB97M-V_chemical_potential_less_that_with_no_outer_waters_kJ_per_mol": 3.3}], "the_first_cluster's_B3LYP-D4_atoms_Å": "Mo 0.000 0.000 0.000; Cl 2.440 0.062 0.320; Cl -2.464 -0.013 -0.203; O -0.086 -1.801 0.598; O 0.102 2.216 -0.659; O -0.219 0.972 1.741; O 0.206 -0.205 -1.929; H 0.740 -2.228 0.937; H 0.087 2.390 -1.624; H -0.558 2.848 -0.262; H 0.599 1.372 2.079; H 1.054 0.109 -2.321; O 2.233 -2.847 1.713; H 2.692 -2.040 1.415; H 1.985 -2.658 2.653; O 2.246 1.138 -3.308; H 1.536 1.803 -3.416; H 2.944 1.613 -2.799; O -3.688 1.578 -2.702; H -3.416 1.106 -1.889; H -3.320 2.487 -2.576; O 1.370 -2.304 4.259; H 0.581 -1.720 4.119; H 1.997 -1.765 4.766; O -1.399 0.577 -3.984; H -2.267 0.860 -3.615; H -0.904 0.202 -3.211; O -2.325 2.465 2.475; H -1.558 1.871 2.250; H -2.095 2.865 3.327; O -0.073 2.847 -3.452; H -0.575 2.072 -3.827; H 0.143 3.430 -4.196; O -0.843 -0.789 3.748; H -1.142 -0.238 4.487; H -0.641 -0.151 3.018; O -2.428 4.015 -2.342; H -2.257 4.045 -1.376; H -1.581 3.699 -2.723; O 2.447 3.538 0.094; H 1.628 3.042 -0.136; H 2.766 3.112 0.904; O 4.137 2.593 -1.871; H 3.568 2.977 -1.158; H 4.434 3.354 -2.392; O -1.670 3.981 0.352; H -1.227 4.787 0.658; H -1.995 3.522 1.173"}], "run_times": ["a search by a learned potential (OrbMol-v2, with a cheap continuum), with single points and forces by B3LYP-D4 in C-PCM water in PySCF, 3 runs (12 to 15 atoms): 150 to 355 s each on 8 vCPUs (AMD EPYC).", "relaxation of the likeliest forms by B3LYP-D4 in C-PCM water, in PySCF, 6 runs (11 to 12 atoms): 246 to 472 s each on 8 vCPUs (AMD EPYC, Intel Xeon).", "a search by a learned potential (OrbMol-v2, with a cheap continuum and a closed-shell stand-in for the centre), with single points and forces by B3LYP-D4 in C-PCM water in PySCF, 3 runs (12 to 14 atoms): 143 to 385 s each on 8 vCPUs (AMD EPYC, Intel Xeon).", "a search by a learned potential (OrbMol-v2, with a cheap continuum), with single points by B3LYP-D4 in C-PCM water in PySCF (3 atoms): 18 s on 8 vCPUs (AMD EPYC).", "relaxation of the likeliest forms by B3LYP-D4 in C-PCM water, in PySCF (3 atoms): 17 s on 4 vCPUs (AMD EPYC).", "vibrations by B3LYP-D4 in C-PCM water, in PySCF, 4 runs (2 to 9 atoms): 5 to 259 s each on 4 vCPUs (AMD EPYC, Intel Xeon).", "def2-TZVPD single points in PySCF, in four functionals in SMD water, and in ωB97M-V also in C-PCM and a vacuum, 15 runs (2 to 12 atoms): 5 to 364 s each on 4 vCPUs (AMD EPYC, Intel Xeon).", "vibrations by B3LYP-D4 in C-PCM water, in PySCF, 3 runs (9 to 12 atoms): 113 to 214 s each on 16 vCPUs (AMD EPYC).", "a search of outer waters by a learned potential (OrbMol-v2, with a cheap continuum), 4 runs (44 to 48 atoms): 653 to 850 s each on 32 vCPUs (AMD EPYC).", "relaxation with outer waters by B3LYP-D4 in C-PCM water, in PySCF, 8 runs (44 to 48 atoms): 800 to 1,983 s each on 16 vCPUs (AMD EPYC, Intel Xeon).", "a search of outer waters by a learned potential (OrbMol-v2, with a cheap continuum), with a closed-shell stand-in for the centre, 4 runs (44 to 48 atoms): 865 to 1,215 s each on 32 vCPUs (AMD EPYC).", "def2-TZVPD single points in PySCF, in three functionals in SMD water, 4 runs (44 to 48 atoms): 720 to 1,361 s each on 16 vCPUs (AMD EPYC, Intel Xeon).", "vibrations with outer waters by B3LYP-D4 in C-PCM water, in PySCF, 6 runs (47 to 48 atoms): 1,235 to 1,840 s each on 32 vCPUs (AMD EPYC, Intel Xeon).", "relaxation by B3LYP-D4 in C-PCM water, in PySCF (2 atoms): 17 s on 4 vCPUs (AMD EPYC)."]}